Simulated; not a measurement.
{"formula": "LaBi3Ni4O12", "space_group": "P1", "property": "refractive index and optical absorption", "method": {"name": "r²SCAN+U by independent particles, moved to HSE06's gap, without excitons, local fields, phonons or spin–orbit coupling", "program": "dft", "known_error": "We have no test on magnets, and in our tests on 54 other crystals with direct gaps over 1.2 eV, it missed the refractive index measured below the gap by 3% on average."}, "notes": ["In a magnet one shift for all transitions is crude, and those within an ion's own shell, which colour many such crystals, are missing. If p, d or f levels of Bi form a band edge, spin–orbit coupling mixes them, which can brighten a weak or forbidden transition, though not one that parity forbids. r²SCAN+U misplaces the f levels of La, so the transitions from or to them are unreliable.", "The onsets share the error of HSE06's gap. In our tests on 44 magnetic insulators of 3d metals, HSE06 missed the measured gap, mostly an edge of absorption, by 0.7 eV on average, and was usually too wide.", "Coordinates of k are in the reciprocal axes of the conventional cell.", "The remaining notes are on the crystal's structure and ground state.", "In our tests on oxides of divalent Mn or Ni, the gap in r²SCAN with a U was mostly too narrow, by up to 1.8 eV.", "r²SCAN+U can choose the wrong magnetic order, or give one to a crystal that really has none."], "values": {"refractive_index_at_long_wavelengths": 2.62, "electronic_permittivity": 6.86, "refractive_index_at_589_nm": 2.94, "refractive_index_at_589_nm_by_polarisation": {"at 44° from a": 2.62, "at 47° from b": 2.86, "at 16° from c": 3.31}, "birefringence_at_long_wavelengths": 0.142, "birefringence_at_589_nm": 0.685, "abbe_number": null, "onset_of_direct_absorption_at_1_per_μm_eV": 1.77, "onset_above_band_gap_eV": 0.15, "onset_of_direct_absorption_at_10_per_μm_eV": 1.84, "direct_absorption_at_589_nm_per_μm": 15, "efficiency_of_an_ideal_solar_cell_0.5_μm_thick_by_direct_absorption_percent": 24.6}, "structure": {"cell": {"a": 5.378, "b": 5.646, "c": 7.785, "alpha": 91.7, "beta": 90.21, "gamma": 90.4}, "sites": [["La", "1a", 0.0048, -0.0038, -0.0022], ["Bi", "1a", 0.0214, 0.1122, 0.4763], ["Bi", "1a", 0.4842, 0.6263, 0.4996], ["Bi", "1a", 0.5298, 0.4982, 0.959], ["Ni", "1a", 0.0098, 0.5466, 0.2459], ["Ni", "1a", 0.0154, 0.5573, 0.7394], ["Ni", "1a", 0.5161, 0.0576, 0.2469], ["Ni", "1a", 0.5224, 0.0596, 0.7411], ["O", "1a", 0.1556, 0.5835, 0.9937], ["O", "1a", 0.2071, 0.8526, 0.3026], ["O", "1a", 0.2324, 0.8354, 0.6728], ["O", "1a", 0.3235, 0.3702, 0.3286], ["O", "1a", 0.3511, 0.3811, 0.6958], ["O", "1a", 0.4337, 0.1342, 0], ["O", "1a", 0.6216, 0.9824, 0.4897], ["O", "1a", 0.6919, 0.7078, 0.1632], ["O", "1a", 0.7074, 0.756, 0.8021], ["O", "1a", 0.8093, 0.2847, 0.8188], ["O", "1a", 0.8511, 0.216, 0.224], ["O", "1a", 0.8623, 0.5294, 0.4949]], "relaxed_in": "r²SCAN+U (U = 2.4 eV on Ni)", "starting_structure": "a calculated one from the Materials Project"}, "ground_state": {"method": "r²SCAN+U", "program": "dft", "energy_above_hull_meV_per_atom": 36, "magnetic_order": "ferrimagnetic"}, "notes_on_the_results": {"notes": ["Every transition is moved up by 0.76 eV, which makes the least direct gap 1.77 eV, as in HSE06. The band gap in HSE06 is 1.62 eV, and without phonons nothing is absorbed between the two.", "The transition across r²SCAN+U's least direct gap, at a point near k = (0.42, 0.04, −0.26), is weak: its Kane energy 2|p|²/m is 0.18 eV, as a mean over polarisations. No transition at that point up to 3.0 eV higher has a mean Kane energy of 1 eV. But absorption is strong just above that gap, so the transition across the least direct gap doesn't describe the edge.", "The polarisations' onsets lie close together: their spread, from where one reaches 1 per μm to where all do, is 0.04 eV.", "Up to 9 eV, the mean ε₂, smoothed, has peaks of 5.3 at 1.9 eV, 4.5 at 2.9 eV and 5.6 at 7.5 eV.", "Light of 589 nm lies above the direct gap, so the index there is the real part of a complex one, which we haven't tested and which can change fast with the wavelength. The mean index doesn't rise from 656 nm to 486, where it is 3.63 and 2.58, so it has no Abbe number.", "Sunlight (AM1.5G) offers 24.9 mA/cm² above the band gap of 1.62 eV, of which a film 500 nm thick on a mirror, with no reflection at its front, absorbs 20.4 by direct transitions. With only the radiative loss of a perfect absorber with that gap, a film's efficiency would be 24.6%.", "The remaining notes are on the crystal's structure and ground state.", "Its opposed Ni moments are equal, as in an antiferromagnet, and it counts as ferrimagnetic only because no symmetry relates their sites."]}, "run_times": {"this_property": ["HSE06 single point with band energies (20 atoms, 36 k-points, bands at 12 k-points, spin-polarised): 2.7 min on 16 vCPUs (AMD EPYC).", "r²SCAN+U single point with independent-particle optics, 2 runs (20 atoms, 168 k-points, spin-polarised): 3.4 min (1 k-point for the optics, 58 empty bands) and 46 min (86 empty bands) on 16 vCPUs (AMD EPYC).", "Together these used 14 vCPU-hours."]}}